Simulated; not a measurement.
{"series": "Ions by the loss of OH from NbOₙ(OH), in the gas", "what_changes": "the number of O ligands, n", "about": "These values are gathered from the members' own records, and the series may have further members that aren't given here. A pair of members is compared in the methods that have both. The methods disagree on it if two put it in opposite orders, each by more than any stated margin, and it's otherwise too close to tell if one is within that margin. Signs are counted likewise. A percentage is null where the mean size is within the margin. Agreement between methods doesn't show that they're right.", "quantities": [{"quantity": "the threshold at 0 K of dissociative attachment, with the electron on what is lost, in eV", "methods_and_checks": ["A threshold is the least energy that an electron has to bring for the parts at rest, with no barrier or resonance calculated, and a negative one means that the step gives out energy. Single points in PySCF, in a triple-zeta basis with diffuse functions (quadruple zeta for CCSD(T)), on ωB97X-D3(BJ) structures, with a shared spin–orbit shift and, unless the value is vertical, zero-point energy. A member may never have been made. Each ion has the lowest form that any start reached. Other isomers weren't searched for, and may lie lower. Thresholds of attachment aren't checked against measurements."], "members": [{"member": "e⁻ + Nb(OH) → Nb + OH⁻", "ωB97M-V": 3.0, "PBE0-D3(BJ)": 3.01, "r²SCAN-D4": 3.03, "B2GP-PLYP-D3(BJ)": 3.04, "CCSD(T)": 3.01}, {"member": "e⁻ + NbO(OH) → NbO + OH⁻", "ωB97M-V": 3.0, "PBE0-D3(BJ)": 2.92, "r²SCAN-D4": 3.02, "B2GP-PLYP-D3(BJ)": 2.95, "CCSD(T)": 2.89}, {"member": "e⁻ + NbO2(OH) → NbO2 + OH⁻", "ωB97M-V": 3.31, "PBE0-D3(BJ)": 3.23, "r²SCAN-D4": 3.23, "B2GP-PLYP-D3(BJ)": 3.14, "CCSD(T)": 3.13}], "agreement": {"margin": 0.05, "all methods": {"on_each_member's_sign": {"agree": 3, "disagree": 0}, "on_each_pair's_order": {"agree": 2, "disagree": 0, "too_close_to_tell": 1}}, "PBE0-D3(BJ) against ωB97M-V": {"on_each_member's_sign": {"agree": 3, "disagree": 0}, "on_each_pair's_order": {"agree": 2, "disagree": 0, "too_close_to_tell": 1}, "mean_difference": -0.05, "mean_absolute_difference_as_percent_of_the_mean_size": 1.8, "mean_absolute_difference_in_changes_between_members_as_percent_of_their_mean_size": 29.0}, "r²SCAN-D4 against ωB97M-V": {"on_each_member's_sign": {"agree": 3, "disagree": 0}, "on_each_pair's_order": {"agree": 2, "disagree": 0, "too_close_to_tell": 1}, "mean_difference": -0.01, "mean_absolute_difference_as_percent_of_the_mean_size": 1.4, "mean_absolute_difference_in_changes_between_members_as_percent_of_their_mean_size": 35.5}, "B2GP-PLYP-D3(BJ) against ωB97M-V": {"on_each_member's_sign": {"agree": 3, "disagree": 0}, "on_each_pair's_order": {"agree": 2, "disagree": 0, "too_close_to_tell": 1}, "mean_difference": -0.06, "mean_absolute_difference_as_percent_of_the_mean_size": 2.8, "mean_absolute_difference_in_changes_between_members_as_percent_of_their_mean_size": 67.7}, "CCSD(T) against ωB97M-V": {"on_each_member's_sign": {"agree": 3, "disagree": 0}, "on_each_pair's_order": {"agree": 2, "disagree": 0, "too_close_to_tell": 1}, "mean_difference": -0.0933, "mean_absolute_difference_as_percent_of_the_mean_size": 3.2, "mean_absolute_difference_in_changes_between_members_as_percent_of_their_mean_size": 61.3}}}, {"quantity": "the threshold at 0 K of dissociative ionisation, in eV", "methods_and_checks": ["A threshold is the least energy that an electron has to bring for the parts at rest, with no barrier or resonance calculated, and a negative one means that the step gives out energy. Single points in PySCF, in a triple-zeta basis with diffuse functions (quadruple zeta for CCSD(T)), on ωB97X-D3(BJ) structures, with a shared spin–orbit shift and, unless the value is vertical, zero-point energy. A member may never have been made. Each ion has the lowest form that any start reached. Other isomers weren't searched for, and may lie lower. The check that follows covers only the members that are marked as within it. On 16 measured thresholds of dissociative ionisation (of halomethanes, three hydrides and three carbonyls), ωB97M-V is off by a mean of 0.25 eV (2.1%), which passes the limit of 3% that was set beforehand, as do its trends."], "members": [{"member": "e⁻ + Nb(OH) → Nb⁺ + OH + 2 e⁻", "note": "One determinant may give only part of the spin–orbit lowering of the free Nb⁺, so thresholds that produce it may be too high.", "ωB97M-V": 11.29, "PBE0-D3(BJ)": 11.46, "r²SCAN-D4": 11.72, "B2GP-PLYP-D3(BJ)": 11.44, "CCSD(T)": 11.55}, {"member": "e⁻ + NbO(OH) → NbO⁺ + OH + 2 e⁻", "ωB97M-V": 11.68, "PBE0-D3(BJ)": 11.76, "r²SCAN-D4": 12.11, "B2GP-PLYP-D3(BJ)": 11.79, "CCSD(T)": 11.85}, {"member": "e⁻ + NbO2(OH) → NbO2⁺ + OH + 2 e⁻", "ωB97M-V": 12.76, "PBE0-D3(BJ)": 12.7, "r²SCAN-D4": 12.74, "B2GP-PLYP-D3(BJ)": 12.61, "CCSD(T)": 12.7}], "agreement": {"margin": 0.05, "all methods": {"on_each_member's_sign": {"agree": 3, "disagree": 0}, "on_each_pair's_order": {"agree": 3, "disagree": 0}}, "PBE0-D3(BJ) against ωB97M-V": {"on_each_member's_sign": {"agree": 3, "disagree": 0}, "on_each_pair's_order": {"agree": 3, "disagree": 0}, "mean_difference": 0.0633, "mean_absolute_difference_as_percent_of_the_mean_size": 0.9, "mean_absolute_difference_in_changes_between_members_as_percent_of_their_mean_size": 15.6}, "r²SCAN-D4 against ωB97M-V": {"on_each_member's_sign": {"agree": 3, "disagree": 0}, "on_each_pair's_order": {"agree": 3, "disagree": 0}, "mean_difference": 0.28, "mean_absolute_difference_as_percent_of_the_mean_size": 2.5, "mean_absolute_difference_in_changes_between_members_as_percent_of_their_mean_size": 30.6}, "B2GP-PLYP-D3(BJ) against ωB97M-V": {"on_each_member's_sign": {"agree": 3, "disagree": 0}, "on_each_pair's_order": {"agree": 3, "disagree": 0}, "mean_difference": 0.0367, "mean_absolute_difference_as_percent_of_the_mean_size": 1.1, "mean_absolute_difference_in_changes_between_members_as_percent_of_their_mean_size": 20.4}, "CCSD(T) against ωB97M-V": {"on_each_member's_sign": {"agree": 3, "disagree": 0}, "on_each_pair's_order": {"agree": 3, "disagree": 0}, "mean_difference": 0.123, "mean_absolute_difference_as_percent_of_the_mean_size": 1.4, "mean_absolute_difference_in_changes_between_members_as_percent_of_their_mean_size": 21.8}}}, {"quantity": "the threshold at 0 K of dissociative attachment, with the electron on what remains, in eV", "methods_and_checks": ["A threshold is the least energy that an electron has to bring for the parts at rest, with no barrier or resonance calculated, and a negative one means that the step gives out energy. Single points in PySCF, in a triple-zeta basis with diffuse functions (quadruple zeta for CCSD(T)), on ωB97X-D3(BJ) structures, with a shared spin–orbit shift and, unless the value is vertical, zero-point energy. A member may never have been made. Each ion has the lowest form that any start reached. Other isomers weren't searched for, and may lie lower. Thresholds of attachment aren't checked against measurements."], "members": [{"member": "e⁻ + Nb(OH) → Nb⁻ + OH", "note": "One determinant may give only part of the spin–orbit lowering of the free Nb⁻, so thresholds that produce it may be too high.", "ωB97M-V": 4.0, "PBE0-D3(BJ)": 4.09, "r²SCAN-D4": 4.18, "B2GP-PLYP-D3(BJ)": 4.1, "CCSD(T)": 3.93}, {"member": "e⁻ + NbO(OH) → NbO⁻ + OH", "note": "In the reference determinant of B2GP-PLYP-D3(BJ), NbO⁻ is a mixture of spins (⟨S²⟩ is 2.24, against 2.00 for a pure triplet), which makes B2GP-PLYP-D3(BJ) less sure.", "ωB97M-V": 3.55, "PBE0-D3(BJ)": 3.57, "r²SCAN-D4": 3.77, "B2GP-PLYP-D3(BJ)": 3.66, "CCSD(T)": 3.41}, {"member": "e⁻ + NbO2(OH) → NbO2⁻ + OH", "note": "In ωB97M-V, NbO2⁻ is a mixture of spins (⟨S²⟩ is 0.41, against 0.00 for a pure singlet), and no energy is corrected for that.", "ωB97M-V": 3.25, "PBE0-D3(BJ)": 3.15, "r²SCAN-D4": 3.18, "B2GP-PLYP-D3(BJ)": 3.3, "CCSD(T)": 3.08}], "agreement": {"margin": 0.05, "all methods": {"on_each_member's_sign": {"agree": 3, "disagree": 0}, "on_each_pair's_order": {"agree": 3, "disagree": 0}}, "PBE0-D3(BJ) against ωB97M-V": {"on_each_member's_sign": {"agree": 3, "disagree": 0}, "on_each_pair's_order": {"agree": 3, "disagree": 0}, "mean_difference": 0.00333, "mean_absolute_difference_as_percent_of_the_mean_size": 1.9, "mean_absolute_difference_in_changes_between_members_as_percent_of_their_mean_size": 25.3}, "r²SCAN-D4 against ωB97M-V": {"on_each_member's_sign": {"agree": 3, "disagree": 0}, "on_each_pair's_order": {"agree": 3, "disagree": 0}, "mean_difference": 0.11, "mean_absolute_difference_as_percent_of_the_mean_size": 4.4, "mean_absolute_difference_in_changes_between_members_as_percent_of_their_mean_size": 38.7}, "B2GP-PLYP-D3(BJ) against ωB97M-V": {"on_each_member's_sign": {"agree": 3, "disagree": 0}, "on_each_pair's_order": {"agree": 3, "disagree": 0}, "mean_difference": 0.0867, "mean_absolute_difference_as_percent_of_the_mean_size": 2.4, "mean_absolute_difference_in_changes_between_members_as_percent_of_their_mean_size": 8.0}, "CCSD(T) against ωB97M-V": {"on_each_member's_sign": {"agree": 3, "disagree": 0}, "on_each_pair's_order": {"agree": 3, "disagree": 0}, "mean_difference": -0.127, "mean_absolute_difference_as_percent_of_the_mean_size": 3.5, "mean_absolute_difference_in_changes_between_members_as_percent_of_their_mean_size": 13.3}}}]}